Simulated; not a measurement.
{"material": "P2₁/c MoO₂(010) on R32 Ni₃S₂(10-11)", "family": "joints between two conductors", "design": {"substrate": "Ni3S2", "film": "MoO2", "fit": 1}, "method": "One abrupt interface between two stoichiometric slabs in vacuum, at 0 K, with the film strained to the substrate. Indices are on the axes of each space group's standard setting. Each crystal was relaxed beforehand in r²SCAN+rVV10 in VASP. The learned potential PET-MAD ranked its faces and endings, and with D3 chose the arrangement, and but for magnetic metals and some other magnets set the film's thinning and inner displacements and each slab's far face, which DFT holds as they are. r²SCAN+rVV10 in our DFT code (PAW, 480 eV, dipole correction) relaxed up to 6 Å on each side of the interface, and the same atoms of each slab alone, for up to three pairs of endings. The values are those of the pair with the highest work of separation less the cost of its two cuts, which is the potential's less what the bare slabs gain in DFT.", "check_against_measurements": {"summary": "The works were compared with published values for 30 pairs. The 6 pairs of solid elements, whose values rest on estimated surface energies, were 0.27 J/m² off (root mean square), but the 24 of a metal on a carbide, nitride or boride, mostly measured as liquid drops and then raised by 28% (the median by which the solid metals' calculated surface energies exceed their liquids' measured surface tensions), were 1.3 J/m² too high on average, and their differences hardly beat predicting none (1.15 against 1.26 J/m²). The work functions of 41 faces, nearly all of elements, were 0.31 eV off, and 0.11 eV too low on average. Works between other compounds, and the distance, are unchecked. About a fifth of the library was added after this comparison: most of its magnets, ordered alloys and semimetals, every crystal of over 24 atoms, and those with Pr, Nd or a noble gas.", "properties": {"work of separation": {"bar": "missed, with an error in a change of 1.18 J/m², against a bar of 0.45 and 1.44 for predicting no change", "least_change_taken_as_resolved": "1.45 J/m²"}, "contact potential": {"bar": "missed, with an error in a change of 0.41 eV, against a bar of 0.30 and 0.82 for predicting no change", "least_change_taken_as_resolved": "0.45 eV"}}}, "warnings": ["MoO₂ is taken to have no magnetic order, and so has no spin here, whether or not r²SCAN would give it a moment.", "Nothing tests how far the two crystals would react in time, or whether this interface could be grown. Other faces, endings or oxygen contents can give very different values."], "caution": "Some of these results are doubtful; see the notes after them.", "substrate": {"formula": "Ni3S2", "space_group": "R32", "lattice_lengths_A": [5.659, 5.659, 7.032], "face": "(10-11)", "cells_in_the_ending": 1, "outer_planes_before_relaxing": "NiS, Ni at 1.0 Å, NiS at 2.0 Å", "on_the_relaxed_bare_face": "each element's outermost atom lies at a depth of 0.0 Å for S and 0.1 Å for Ni", "bare_work_function_eV": 4.7}, "film": {"formula": "MoO2", "space_group": "P2_1/c", "lattice_lengths_A": [5.534, 4.865, 5.636], "face": "(010)", "cells_in_the_ending": 1, "outer_planes_before_relaxing": "O₂, Mo₂ at 1.1 Å, O₂ at 2.1 Å, O₂ at 2.5 Å", "on_the_relaxed_bare_face": "each element's outermost atom lies at a depth of 0.0 Å for O and 1.3 Å for Mo", "note": "The lattice lengths are the unstrained crystal's, and the bare levels the strained film's.", "bare_work_function_eV": 6.15}, "fit": "3 cells of MoO₂(010) on 5 of Ni₃S₂(10-11), with [001] along [1-210], in 80.9 Å² and 165 atoms; the film is strained by +0.5% and −0.6% in the plane and −0.2% along its normal", "values": {"work_of_separation_J_per_m2": 0.66, "shortest_distance_across_A": 1.92, "contact_potential_eV": 1.45}, "standard_errors": {}, "definitions": {"work_of_separation_J_per_m2": "The energy to part the interface into two relaxed slabs, with the film still strained.", "shortest_distance_across_A": "The shortest distance between an atom of the substrate and one of the film.", "contact_potential_eV": "The film's work function less the substrate's, on the bare faces that join."}, "search": ["the learned potential PET-MAD, with D3's dispersion, relaxed 32 placings, and has a work of separation of 0.55 J/m² for this one", "Ni₃S₂ ends, before relaxing and in one cell of its face, in NiS, Ni at 1.0 Å, NiS at 2.0 Å", "MoO₂ ends, before relaxing and in one cell of its face, in O₂, Mo₂ at 1.1 Å, O₂ at 2.1 Å, O₂ at 2.5 Å"], "other_endings": [], "bonding": "shortest distance across 1.92 Å (O–Ni, the film's atom first); contacts within 1.17 times their covalent radii and 0.7 Å of both atoms' shortest: O–Ni 4.9 per nm² at 1.92–2.01 Å", "structure": {"cell_A": [[-3.982, 4.021, 0.0], [-12.142, -8.042, 0.0], [0.0, 0.0, 38.4]], "symbols": "Ni S Ni S Ni Ni S Ni S Ni Ni S Ni S Ni Ni S Ni S Ni Ni S Ni S Ni Ni S Ni S Ni Ni S Ni S Ni Ni S Ni S Ni Ni S Ni S Ni Ni S Ni S Ni Ni S Ni S Ni Ni S Ni S Ni Ni S Ni S Ni Ni S Ni S Ni Ni S Ni S Ni O O Mo Mo O O O O Mo Mo O O O O Mo Mo O O O O Mo Mo O O O O Mo Mo O O O O Mo Mo O O O O Mo Mo O O O O Mo Mo O O O O Mo Mo O O O O Mo Mo O O O O Mo Mo O O O O Mo Mo O O O O Mo Mo O O O O Mo Mo O O O O Mo Mo O O", "substrate_atoms": 75, "positions_from_the_learned_potential_A": [[-9.09, -3.8, 7.19], [-11.09, -2.97, 7.06], [-11.01, -0.95, 8.05], [-8.98, -0.92, 9.08], [-11.98, -2.91, 9.15], [-9.05, -3.98, 11.08], [-11.04, -2.98, 11.13], [-11.01, -0.99, 12.11], [-9.0, -0.97, 13.07], [-12.08, -2.99, 13.11], [-9.09, -4.05, 15.0], [-11.08, -3.08, 15.04], [-11.02, -1.09, 15.98], [-9.04, -1.19, 16.95], [-8.09, -3.17, 17.1], [-9.05, 0.22, 7.19], [-7.07, -2.97, 7.06], [-6.98, -0.95, 8.05], [-4.96, -0.92, 9.08], [-7.96, -2.91, 9.15], [-9.01, 0.04, 11.08], [-7.02, -2.98, 11.13], [-6.99, -0.99, 12.11], [-4.98, -0.95, 13.13], [-8.03, -2.97, 13.11], [-9.02, -0.05, 15.07], [-7.04, -3.05, 15.1], [-7.0, -1.09, 16.19], [-4.99, -0.99, 17.13], [-8.26, 0.89, 17.23], [-5.03, 0.22, 7.19], [-7.03, 1.05, 7.06], [-2.96, -0.95, 8.05], [-4.92, 3.1, 9.08], [-7.92, 1.11, 9.15], [-4.99, 0.04, 11.08], [-6.98, 1.04, 11.13], [-2.97, -0.99, 12.11], [-4.97, 3.06, 13.12], [-7.98, 1.06, 13.15], [-5.02, 0.03, 15.19], [-7.07, 0.98, 15.25], [-3.01, -1.06, 16.24], [-4.99, 3.09, 17.16], [-3.95, 1.05, 17.25], [-1.01, 0.22, 7.19], [-3.01, 1.05, 7.06], [-15.07, -4.97, 8.05], [-13.04, -4.94, 9.08], [-3.9, 1.11, 9.15], [-0.97, 0.04, 11.08], [-2.95, 1.04, 11.13], [-15.07, -5.01, 12.11], [-13.09, -5.0, 13.07], [-3.99, 1.06, 13.16], [-1.07, 0.04, 15.17], [-3.05, 1.03, 15.2], [-15.17, -4.95, 16.21], [-13.16, -4.81, 17.11], [-12.4, -6.9, 17.33], [-13.11, -3.8, 7.19], [-11.13, -6.99, 7.06], [-11.04, -4.97, 8.05], [-9.02, -4.94, 9.08], [-12.02, -6.93, 9.15], [-13.07, -3.98, 11.08], [-11.08, -7.0, 11.13], [-11.05, -5.01, 12.11], [-9.05, -5.02, 13.05], [-12.13, -7.0, 13.14], [-13.2, -4.04, 15.03], [-11.23, -7.03, 15.17], [-11.15, -5.05, 16.1], [-9.09, -5.11, 16.86], [-12.12, -2.97, 16.97], [-12.92, -5.11, 31.34], [-3.62, 2.64, 31.07], [-8.8, -4.22, 29.99], [-4.93, 1.88, 29.9], [-10.03, -5.61, 29.11], [-12.6, -6.37, 29.04], [-14.62, -4.3, 28.69], [-1.3, -0.83, 28.62], [-13.76, -2.88, 27.58], [-12.14, -7.62, 27.52], [-12.46, -1.62, 26.62], [-11.29, -6.17, 26.51], [-13.27, -4.18, 26.24], [-3.7, 3.06, 26.15], [-8.75, -4.27, 25.18], [-5.01, 1.84, 25.11], [-10.04, -5.53, 24.15], [-12.62, -6.34, 24.08], [-14.6, -4.34, 23.76], [-1.3, -0.84, 23.66], [-13.76, -2.89, 22.73], [-12.13, -7.62, 22.68], [-12.43, -1.62, 21.65], [-11.3, -6.15, 21.64], [-13.32, -4.16, 21.19], [-3.73, 3.13, 21.12], [-8.8, -4.29, 20.4], [-4.98, 1.77, 20.29], [-10.08, -5.18, 19.28], [-12.62, -6.46, 19.21], [-7.54, -3.77, 31.34], [-10.38, -4.06, 31.07], [-7.4, 1.14, 29.99], [-11.7, -4.82, 29.9], [-8.64, -0.24, 29.11], [-11.21, -1.01, 29.04], [-9.24, -2.96, 28.69], [-12.05, -3.51, 28.62], [-8.39, -1.54, 27.58], [-10.74, -2.26, 27.52], [-7.08, -0.28, 26.62], [-9.9, -0.81, 26.51], [-7.89, -2.84, 26.24], [-10.47, -3.64, 26.15], [-7.36, 1.09, 25.18], [-11.78, -4.86, 25.11], [-8.67, -0.13, 24.15], [-11.24, -0.94, 24.05], [-9.25, -2.96, 23.8], [-12.05, -3.53, 23.65], [-8.41, -1.52, 22.79], [-10.75, -2.25, 22.68], [-7.09, -0.28, 21.71], [-9.87, -0.83, 21.55], [-7.91, -2.79, 21.34], [-10.48, -3.57, 21.19], [-7.41, 1.08, 20.48], [-11.77, -5.0, 20.26], [-8.75, 0.62, 19.13], [-7.66, -3.69, 18.91], [-6.15, 1.59, 31.34], [-5.01, -2.72, 31.07], [-14.17, -5.56, 29.99], [-6.33, -3.48, 29.9], [-3.26, 1.1, 29.11], [-5.84, 0.34, 29.04], [-3.87, -1.62, 28.69], [-6.68, -2.17, 28.62], [-3.01, -0.2, 27.58], [-5.37, -0.92, 27.52], [-1.71, 1.06, 26.62], [-4.52, 0.53, 26.51], [-2.52, -1.5, 26.24], [-5.09, -2.3, 26.15], [-14.12, -5.61, 25.18], [-6.4, -3.52, 25.11], [-3.29, 1.19, 24.17], [-5.87, 0.4, 24.07], [-3.85, -1.61, 23.81], [-6.68, -2.14, 23.71], [-3.01, -0.15, 22.79], [-5.36, -0.89, 22.75], [-1.72, 1.1, 21.73], [-4.53, 0.54, 21.61], [-2.55, -1.4, 21.25], [-5.13, -2.23, 21.32], [-14.13, -5.75, 20.31], [-6.36, -3.48, 20.34], [-3.37, 1.43, 19.13], [-6.24, 1.16, 18.97]], "relaxed_positions_A": [[-9.09, -3.8, 7.19], [-11.09, -2.97, 7.06], [-11.01, -0.95, 8.05], [-8.98, -0.92, 9.08], [-11.98, -2.91, 9.15], [-9.05, -3.98, 11.08], [-11.04, -2.98, 11.13], [-11.01, -0.99, 12.11], [-9.0, -0.98, 13.06], [-12.06, -2.98, 13.11], [-9.08, -4.06, 15.01], [-11.07, -3.08, 15.06], [-10.99, -1.09, 16.01], [-9.01, -1.19, 16.97], [-8.06, -3.16, 17.09], [-9.05, 0.22, 7.19], [-7.07, -2.97, 7.06], [-6.98, -0.95, 8.05], [-4.96, -0.92, 9.08], [-7.96, -2.91, 9.15], [-9.01, 0.04, 11.08], [-7.02, -2.98, 11.13], [-6.99, -0.99, 12.11], [-4.98, -0.95, 13.12], [-8.02, -2.97, 13.11], [-9.02, -0.07, 15.04], [-7.02, -3.06, 15.1], [-6.96, -1.09, 16.17], [-4.95, -0.95, 17.14], [-8.23, 0.92, 17.14], [-5.03, 0.22, 7.19], [-7.03, 1.05, 7.06], [-2.96, -0.95, 8.05], [-4.92, 3.1, 9.08], [-7.92, 1.11, 9.15], [-4.99, 0.04, 11.08], [-6.98, 1.04, 11.13], [-2.97, -0.99, 12.11], [-4.96, 3.06, 13.11], [-7.98, 1.06, 13.15], [-4.99, 0.02, 15.14], [-7.05, 0.98, 15.22], [-2.97, -1.06, 16.22], [-4.95, 3.09, 17.16], [-3.88, 1.05, 17.22], [-1.01, 0.22, 7.19], [-3.01, 1.05, 7.06], [-15.07, -4.97, 8.05], [-13.04, -4.94, 9.08], [-3.9, 1.11, 9.15], [-0.97, 0.04, 11.08], [-2.95, 1.04, 11.13], [-15.07, -5.01, 12.11], [-13.09, -4.99, 13.08], [-3.98, 1.06, 13.16], [-1.04, 0.04, 15.14], [-3.02, 1.05, 15.19], [-15.1, -4.95, 16.22], [-13.12, -4.81, 17.2], [-12.37, -6.9, 17.31], [-13.11, -3.8, 7.19], [-11.13, -6.99, 7.06], [-11.04, -4.97, 8.05], [-9.02, -4.94, 9.08], [-12.02, -6.93, 9.15], [-13.07, -3.98, 11.08], [-11.08, -7.0, 11.13], [-11.05, -5.01, 12.11], [-9.05, -5.01, 13.05], [-12.12, -7.0, 13.14], [-13.17, -4.01, 15.05], [-11.21, -7.02, 15.18], [-11.14, -5.04, 16.12], [-9.09, -5.1, 16.89], [-12.13, -2.96, 17.0], [-12.84, -5.14, 31.29], [-3.53, 2.6, 31.02], [-8.71, -4.25, 29.93], [-4.85, 1.84, 29.85], [-9.95, -5.64, 29.05], [-12.52, -6.4, 28.99], [-14.53, -4.34, 28.64], [-1.22, -0.86, 28.57], [-13.68, -2.92, 27.52], [-12.05, -7.66, 27.46], [-12.37, -1.65, 26.56], [-11.21, -6.21, 26.45], [-13.19, -4.21, 26.19], [-3.62, 3.03, 26.1], [-8.67, -4.31, 25.13], [-4.93, 1.8, 25.05], [-9.96, -5.57, 24.11], [-12.54, -6.39, 24.04], [-14.52, -4.37, 23.7], [-1.21, -0.89, 23.58], [-13.68, -2.91, 22.67], [-12.05, -7.63, 22.63], [-12.36, -1.63, 21.67], [-11.22, -6.14, 21.62], [-13.23, -4.17, 21.15], [-3.65, 3.16, 21.04], [-8.75, -4.38, 20.32], [-4.84, 1.77, 20.25], [-9.91, -5.48, 19.4], [-12.54, -6.62, 19.23], [-7.46, -3.8, 31.29], [-10.3, -4.1, 31.02], [-7.32, 1.11, 29.93], [-11.62, -4.86, 29.85], [-8.55, -0.28, 29.05], [-11.13, -1.04, 28.99], [-9.16, -3.0, 28.64], [-11.97, -3.54, 28.57], [-8.31, -1.58, 27.52], [-10.66, -2.3, 27.46], [-7.0, -0.31, 26.56], [-9.81, -0.85, 26.45], [-7.81, -2.87, 26.19], [-10.39, -3.67, 26.1], [-7.27, 1.05, 25.13], [-11.69, -4.9, 25.05], [-8.58, -0.19, 24.1], [-11.14, -1.0, 24.01], [-9.16, -3.04, 23.72], [-11.96, -3.57, 23.59], [-8.31, -1.58, 22.72], [-10.64, -2.29, 22.63], [-7.05, -0.29, 21.66], [-9.78, -0.85, 21.52], [-7.81, -2.82, 21.24], [-10.38, -3.57, 21.05], [-7.44, 1.07, 20.43], [-11.74, -5.04, 20.15], [-8.7, 0.7, 18.99], [-7.59, -3.8, 18.93], [-6.07, 1.56, 31.29], [-4.92, -2.76, 31.02], [-14.09, -5.59, 29.93], [-6.24, -3.52, 29.85], [-3.18, 1.06, 29.05], [-5.75, 0.3, 28.99], [-3.78, -1.66, 28.64], [-6.6, -2.2, 28.57], [-2.93, -0.24, 27.52], [-5.29, -0.96, 27.46], [-1.62, 1.03, 26.56], [-4.44, 0.49, 26.45], [-2.44, -1.53, 26.19], [-5.01, -2.33, 26.1], [-14.04, -5.65, 25.13], [-6.32, -3.56, 25.05], [-3.21, 1.15, 24.12], [-5.78, 0.35, 24.04], [-3.77, -1.66, 23.73], [-6.58, -2.19, 23.64], [-2.93, -0.19, 22.72], [-5.28, -0.89, 22.7], [-1.64, 1.09, 21.7], [-4.45, 0.57, 21.6], [-2.5, -1.4, 21.12], [-5.07, -2.12, 21.18], [-14.03, -5.76, 20.27], [-6.19, -3.49, 20.31], [-3.3, 1.39, 19.11], [-6.16, 1.25, 19.0]], "largest_force_eV_per_A": 0.052}, "notes_on_the_results": {"warnings": ["The joined cell has rearranged, moving an atom of O in MoO₂ by 1.3 Å, and another search could end elsewhere."]}, "run_times": ["structure search with the learned potential PET-MAD and D3 (165 atoms): 354 s on 16 vCPUs (AMD EPYC).", "r²SCAN+rVV10 relaxation of a slab in our DFT code, 3 runs (75 to 165 atoms): 90 to 1,139 s each on 16 vCPUs (AMD EPYC, Intel Xeon).", "r²SCAN+rVV10 single point of a slab in our DFT code, 3 runs (75 to 165 atoms): 67 to 211 s each on 16 vCPUs (AMD EPYC)."]}